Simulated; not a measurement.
{"material": "amorphous SiO₂/largely crystalline HfO₂ with an oxide layer of 75% Te and 25% Sr", "family": "dipole layers between amorphous silica and largely crystalline hafnia", "design": {"dopant": "Sr", "codopant": "Te", "share": 75}, "added_cations_1e14_per_cm2": {"Sr": 1.81, "Te": 5.44}, "method": "Learned potentials made this structure. NEP89 quenched the two films, and PET-MAD relaxed them, and then, with every mass set to 25 u, melted the middle of the stack at 5000 K, held it at 3200 K for 4.5 ps, cooled it to 1400 K in 9 ps and then to 100 K, and relaxed it. r²SCAN at 500 eV (PAW, Γ point, dipole correction) then relaxed it for up to 12 steps, towards 0.12 eV/Å. Atoms tagged 0 stayed where the potentials put them, and those tagged 2 moved as one body. The undoped stacks' and crystalline oxides' values were calculated beforehand in the DFT code, with the same PAW files. A threshold shift is the vacuum step of a blank, which is the same stack with a layer of HfO₂, less this stack's.", "check_against_measurements": "This method missed its check: for six elements, differences between mean shifts were 0.32 V off, where 0.25 was allowed and predicting no change gives 0.44. That supports a large change's direction, and not its size. The other quantities are unchecked. Measured with Sr alone, in other stacks: the most negative of five caps of unknown dose (Kirsch et al., Applied Physics Letters, 2008), whose shifts were 0.25 to 0.6 V in size (Sivasubramani et al., VLSI Symposium 2007). No measured shift was compared for Te.", "limits": "There is no silicon channel, gate metal or fixed charge, and the layer was put at the interface by hand. The potentials have no explicit long-range electrostatics. PET-MAD's energies favour large dipoles more than r²SCAN's do, so it probably exaggerates differences between layers. The slab's free faces can set its gap. The melt's height is fixed by an assumed volume for each oxide, which the added thickness mostly repeats.", "note": "This is one small glass. Its step scatters from glass to glass by 0.6 to 1.2 V, depending on the layer, so only the mean of many is a prediction. A state's shares are as the DFT code divides it among the atoms, and another division would give other shares.", "zero_of_the_shifts": "The blank only adds HfO₂ to HfO₂, which should shift nothing, yet its vacuum step lies 0.26 ± 0.05 V from that of the stack with no layer, for an unknown cause. So the zero of these shifts is unsure by about that much, and those from the blank were mostly more negative than the measured ones.", "threshold_shift_of_all_cells_V": {"mean": -0.873, "standard_error": 0.079, "cells": 127, "mean_from_the_stack_with_no_layer": -0.61}, "r2SCAN": {"vacuum_step_hafnia_less_silica_eV": -1.027, "slab_gap_eV": 3.265, "highest_filled_state_shares": {"O": 0.93, "Si": 0.0, "Hf": 0.05, "Te": 0.02, "Sr": 0.0}, "lowest_empty_state_shares": {"O": 0.43, "Si": 0.01, "Hf": 0.04, "Te": 0.53, "Sr": 0.0}, "threshold_shift_V": -0.669, "largest_force_left_eV_per_angstrom": 0.099, "dopants": {"Sr": {"effective_coordination_number": 5.65, "oxygen_bond_angstrom": 2.576, "share_of_its_oxygens_on_Si": 0.17, "share_of_its_oxygens_on_Hf": 0.83}, "Te": {"effective_coordination_number": 3.63, "oxygen_bond_angstrom": 1.943, "share_of_its_oxygens_on_Si": 0.25, "share_of_its_oxygens_on_Hf": 0.6}}, "Si_O_Si_bridges": 46, "oxygens_on_one_Si": 5, "O_O_bonds": 0}, "structure_from_the_learned_potentials": {"cell_angstrom": [10.5, 10.5, 30.0], "elements": "O O O O O Si Si O O O O O O O Si O O Si O O O Si Si Si Si O O Si O O O Si O Si O O O O O O O Si O O O Si O Si O O Si Si O O Si O Si O O Si Si O O O Si O Si O O Si O Si O O O O Hf Hf O Hf Hf O O O O O O O O Hf O O Hf Hf O Hf O Hf Hf O O O Hf O Hf Hf O Hf O Hf O O O O Hf O Hf Hf O Hf O Hf O Hf O O O O O O O O O O O O O O O Hf Hf Hf O O O Te O O Te Te Sr O Te Sr O Te O O O O O Te O O O O", "tags": "0001000011000001111000010111010011111001001001101011111011010011100111102112122122111112222121222111112112221121221212221112111222121122212121121111111111111111111111", "positions_angstrom": [[8.595, 2.858, 5.319], [7.49, 2.323, 7.63], [4.572, 2.184, 7.914], [5.09, 5.918, 11.817], [8.938, 7.068, 8.571], [7.246, 3.088, 6.22], [4.482, 1.883, 6.325], [7.182, 4.684, 6.503], [7.769, 2.303, 11.511], [5.08, 10.265, 9.14], [0.291, 10.341, 7.984], [3.583, 8.041, 5.867], [9.866, 8.601, 6.278], [5.073, 6.066, 6.432], [10.054, 2.414, 5.922], [0.949, 5.332, 12.532], [2.838, 7.02, 11.905], [4.503, 1.299, 9.27], [2.954, 1.35, 9.856], [5.875, 2.416, 5.641], [7.478, 7.368, 6.469], [3.532, 6.531, 6.471], [8.811, 2.454, 8.552], [4.335, 7.303, 11.44], [6.568, 6.095, 7.006], [8.646, 3.648, 9.609], [3.073, 9.485, 10.716], [4.162, 2.185, 13.144], [2.935, 6.519, 7.992], [3.56, 4.733, 9.909], [10.207, 0.818, 5.584], [3.209, 9.513, 6.455], [4.064, 3.574, 12.264], [10.445, 9.363, 11.741], [9.549, 9.669, 13.036], [0.991, 0.121, 11.573], [9.021, 1.139, 9.445], [2.65, 5.409, 5.658], [6.499, 6.269, 8.627], [5.437, 1.73, 10.498], [4.184, 0.282, 6.08], [2.167, 3.931, 6.199], [1.274, 5.937, 9.971], [8.343, 9.506, 8.096], [10.048, 2.59, 7.532], [7.719, 6.739, 9.638], [5.718, 1.681, 13.059], [9.527, 10.202, 8.994], [8.129, 5.68, 10.749], [0.786, 3.398, 5.495], [4.69, 4.51, 11.061], [2.51, 0.437, 11.158], [9.705, 9.328, 10.31], [4.468, 7.661, 9.849], [1.356, 6.528, 11.508], [2.064, 4.099, 7.833], [3.964, 9.123, 9.404], [4.936, 6.349, 16.241], [1.741, 9.798, 5.86], [7.727, 4.064, 10.938], [8.673, 8.107, 7.302], [3.147, 9.31, 8.057], [0.477, 7.83, 11.81], [5.158, 8.444, 12.24], [6.737, 8.726, 11.913], [3.262, 2.797, 5.794], [2.335, 5.307, 8.904], [7.212, 8.008, 10.56], [6.956, 10.307, 11.745], [6.485, 1.338, 11.645], [7.381, 8.117, 13.323], [0.245, 10.005, 6.394], [3.987, 2.771, 24.614], [10.215, 2.969, 13.4], [7.383, 3.317, 20.272], [1.545, 2.77, 24.675], [4.096, 0.948, 20.464], [2.695, 4.519, 24.249], [9.195, 8.019, 22.66], [1.355, 9.868, 19.592], [0.106, 6.269, 23.15], [9.236, 9.774, 24.61], [4.59, 4.695, 18.709], [8.127, 6.331, 19.967], [8.104, 3.985, 15.23], [2.746, 6.586, 20.378], [10.034, 4.449, 18.945], [9.235, 2.774, 24.613], [6.794, 2.772, 24.667], [2.694, 1.019, 24.248], [6.475, 1.022, 22.849], [10.462, 6.147, 21.003], [7.941, 4.521, 24.241], [3.514, 4.975, 16.876], [1.545, 9.768, 24.673], [0.108, 2.771, 23.144], [9.197, 1.028, 22.657], [0.849, 2.6, 18.939], [6.274, 3.404, 18.581], [5.036, 1.639, 18.592], [0.042, 2.72, 17.12], [3.393, 9.116, 18.713], [2.694, 8.018, 24.25], [2.75, 9.692, 21.009], [1.185, 5.959, 19.298], [5.356, 6.272, 23.14], [6.47, 4.522, 22.85], [7.941, 8.02, 24.242], [9.44, 6.254, 17.13], [3.871, 4.763, 20.571], [3.947, 1.022, 22.663], [7.258, 5.059, 17.788], [6.794, 6.272, 24.666], [3.988, 9.774, 24.62], [9.407, 7.912, 20.469], [3.946, 8.025, 22.663], [4.144, 8.149, 20.521], [7.944, 1.022, 24.24], [1.223, 1.02, 22.858], [0.11, 9.769, 23.143], [2.078, 4.16, 19.814], [8.925, 4.48, 20.613], [2.734, 2.941, 17.22], [5.357, 2.771, 23.141], [1.384, 5.234, 17.343], [2.952, 6.857, 17.646], [2.396, 1.275, 19.514], [1.221, 4.522, 22.863], [1.547, 6.269, 24.681], [3.99, 6.272, 24.617], [0.535, 7.949, 19.138], [6.795, 9.772, 24.668], [8.298, 8.71, 19.035], [7.843, 2.489, 17.762], [9.192, 4.527, 22.658], [3.943, 4.525, 22.66], [9.236, 6.271, 24.622], [10.247, 2.821, 20.868], [1.223, 8.016, 22.861], [7.531, 7.088, 18.053], [5.356, 9.772, 23.144], [9.028, 3.924, 17.08], [2.65, 5.261, 14.974], [6.472, 8.022, 22.851], [5.215, 3.403, 16.554], [8.387, 2.819, 13.733], [7.435, 7.847, 16.072], [0.039, 4.948, 15.082], [4.318, 8.077, 17.205], [8.564, 8.872, 14.687], [6.633, 5.891, 14.546], [5.324, 9.829, 20.946], [4.151, 1.832, 16.675], [8.534, 0.928, 20.192], [4.739, 2.829, 20.97], [1.412, 4.126, 13.953], [6.13, 4.068, 10.52], [7.821, 4.345, 12.682], [5.568, 7.704, 18.612], [9.705, 7.395, 14.606], [0.057, 0.726, 18.91], [0.49, 6.546, 16.078], [3.207, 1.072, 12.459], [10.37, 9.664, 21.022], [3.698, 2.375, 14.658], [5.141, 6.338, 21.064]]}, "structure_after_r2SCAN": {"cell_angstrom": [10.5, 10.5, 30.0], "elements": "O O O O O Si Si O O O O O O O Si O O Si O O O Si Si Si Si O O Si O O O Si O Si O O O O O O O Si O O O Si O Si O O Si Si O O Si O Si O O Si Si O O O Si O Si O O Si O Si O O O O Hf Hf O Hf Hf O O O O O O O O Hf O O Hf Hf O Hf O Hf Hf O O O Hf O Hf Hf O Hf O Hf O O O O Hf O Hf Hf O Hf O Hf O Hf O O O O O O O O O O O O O O O Hf Hf Hf O O O Te O O Te Te Sr O Te Sr O Te O O O O O Te O O O O", "tags": "0001000011000001111000010111010011111001001001101011111011010011100111102112122122111112222121222111112112221121221212221112111222121122212121121111111111111111111111", "positions_angstrom": [[8.595, 2.858, 5.319], [7.49, 2.323, 7.63], [4.572, 2.184, 7.914], [5.141, 5.934, 11.74], [8.938, 7.068, 8.571], [7.246, 3.088, 6.22], [4.482, 1.883, 6.325], [7.182, 4.684, 6.503], [7.868, 2.376, 11.525], [5.172, 10.286, 9.009], [0.291, 10.341, 7.984], [3.583, 8.041, 5.867], [9.866, 8.601, 6.278], [5.073, 6.066, 6.432], [10.054, 2.414, 5.922], [1.25, 5.327, 12.494], [2.934, 7.167, 11.82], [4.608, 1.305, 9.254], [3.082, 1.397, 9.873], [5.875, 2.416, 5.641], [7.478, 7.368, 6.469], [3.532, 6.531, 6.471], [8.811, 2.454, 8.552], [4.449, 7.353, 11.385], [6.568, 6.095, 7.006], [8.677, 3.672, 9.58], [3.323, 9.558, 10.733], [4.266, 2.249, 13.08], [2.935, 6.519, 7.992], [3.584, 4.753, 9.862], [10.207, 0.818, 5.584], [3.209, 9.513, 6.455], [4.131, 3.574, 12.148], [10.556, 9.409, 11.668], [9.639, 9.968, 12.858], [1.137, 0.11, 11.438], [9.007, 1.134, 9.448], [2.65, 5.409, 5.658], [6.499, 6.269, 8.627], [5.58, 1.709, 10.452], [4.184, 0.282, 6.08], [2.167, 3.931, 6.199], [1.306, 5.984, 9.973], [8.343, 9.506, 8.096], [10.048, 2.59, 7.532], [7.725, 6.749, 9.614], [5.808, 1.709, 13.028], [9.527, 10.202, 8.994], [8.15, 5.706, 10.724], [0.786, 3.398, 5.495], [4.737, 4.536, 10.979], [2.662, 0.471, 11.154], [9.787, 9.291, 10.263], [4.588, 7.701, 9.793], [1.465, 6.586, 11.504], [2.064, 4.099, 7.833], [4.069, 9.155, 9.348], [5.182, 6.9, 15.938], [1.741, 9.798, 5.86], [7.748, 4.09, 10.903], [8.673, 8.107, 7.302], [3.147, 9.31, 8.057], [0.542, 7.863, 11.86], [5.323, 8.417, 12.249], [6.866, 8.778, 11.848], [3.262, 2.797, 5.794], [2.335, 5.307, 8.904], [7.264, 8.057, 10.482], [7.062, 10.355, 11.703], [6.609, 1.388, 11.63], [7.67, 8.244, 13.189], [0.245, 10.005, 6.394], [4.554, 3.489, 24.3], [10.288, 3.26, 13.371], [7.929, 3.956, 20.049], [2.112, 3.488, 24.36], [4.615, 1.637, 20.204], [3.261, 5.238, 23.935], [9.762, 8.737, 22.346], [1.894, 10.583, 19.286], [0.673, 6.987, 22.836], [9.802, 10.493, 24.296], [5.101, 5.3, 18.421], [8.665, 6.978, 19.733], [8.37, 4.417, 15.086], [3.266, 7.295, 20.134], [10.514, 5.008, 18.625], [9.802, 3.492, 24.298], [7.36, 3.49, 24.353], [3.26, 1.737, 23.934], [7.041, 1.74, 22.535], [11.007, 6.843, 20.679], [8.507, 5.239, 23.927], [3.87, 5.524, 16.68], [2.112, 10.486, 24.359], [0.675, 3.489, 22.83], [9.764, 1.746, 22.342], [1.414, 3.304, 18.517], [6.748, 3.993, 18.428], [5.566, 2.217, 18.356], [0.534, 3.407, 16.646], [3.839, 9.773, 18.369], [3.261, 8.736, 23.936], [3.294, 10.387, 20.701], [1.731, 6.696, 19.017], [5.923, 6.99, 22.826], [7.037, 5.24, 22.536], [8.508, 8.739, 23.928], [9.916, 6.996, 17.049], [4.386, 5.479, 20.281], [4.514, 1.74, 22.348], [7.702, 5.646, 17.584], [7.361, 6.99, 24.352], [4.554, 10.492, 24.306], [9.935, 8.612, 20.16], [4.512, 8.744, 22.349], [4.673, 8.846, 20.21], [8.51, 1.74, 23.926], [1.789, 1.739, 22.544], [0.676, 10.487, 22.829], [2.612, 4.889, 19.465], [9.483, 5.124, 20.329], [3.162, 3.468, 17.092], [5.923, 3.489, 22.827], [1.783, 5.839, 17.088], [3.364, 7.439, 17.475], [2.908, 1.985, 19.292], [1.787, 5.24, 22.549], [2.114, 6.987, 24.366], [4.557, 6.99, 24.302], [1.044, 8.67, 18.823], [7.362, 10.49, 24.354], [8.739, 9.354, 18.782], [8.336, 3.08, 17.583], [9.759, 5.245, 22.343], [4.51, 5.244, 22.346], [9.802, 6.989, 24.307], [10.836, 3.522, 20.596], [1.789, 8.734, 22.547], [7.975, 7.674, 17.879], [5.923, 10.49, 22.83], [9.448, 4.539, 16.837], [2.979, 5.506, 14.789], [7.039, 8.741, 22.537], [5.576, 3.91, 16.247], [8.506, 3.064, 13.761], [7.708, 8.239, 15.867], [0.245, 5.616, 14.94], [4.704, 8.645, 16.909], [8.663, 9.318, 14.501], [6.792, 6.145, 14.343], [5.863, 10.519, 20.63], [4.563, 2.342, 16.513], [9.106, 1.616, 19.867], [5.318, 3.555, 20.622], [1.548, 4.379, 14.129], [6.166, 4.074, 10.426], [7.767, 4.429, 12.631], [5.982, 8.321, 18.293], [10.131, 8.184, 14.613], [0.62, 1.443, 18.516], [0.863, 7.196, 15.871], [3.287, 1.092, 12.502], [10.902, 10.382, 20.692], [3.851, 2.579, 14.587], [5.683, 7.042, 20.734]]}, "run_times": ["melt and quench of 2 cells with the learned potential PET-MAD, 64 runs (166 atoms): 2,461 to 4,590 s each on 4 vCPUs (AMD EPYC, Intel Xeon).", "r²SCAN relaxation, 128 runs (166 atoms): 135 to 1,340 s each on 16 vCPUs (AMD EPYC, Intel Xeon).", "HSE06 single point, 3 runs (166 atoms): 553 to 999 s each on 16 vCPUs (AMD EPYC, Intel Xeon)."]}